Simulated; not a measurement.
{"defect": "N in place of O", "place": "7.2 Å from the electrode's outer plane at interface 1, in the amorphous HfO₂", "stack": "amorphous HfO₂ and amorphous SiO₂ between TiN(001) electrodes with 1.7 more O per nm²", "series": ["N in place of O, in a stack of amorphous HfO₂ and amorphous SiO₂ between TiN(001) electrodes with 1.7 more O per nm², by its depth"], "model": "The clean cell has 311 atoms and an area of 116 Å², with sides of 10.8 and 10.8 Å. It repeats the electrode and the oxide with no vacuum, so it's a shorted capacitor with two interfaces, whose outer planes of metal are 23.0 Å apart. The amorphous HfO₂ lies at interface 1 and reaches 12.2 Å from it, and the amorphous SiO₂ at interface 2. The electrode is 5 atomic planes of rock-salt TiN(001). It has r²SCAN's lattice. The oxide has 2 O atoms beyond its formula for each interface. So thin a glass lies partly in layers along the electrodes. The clean stack has fields of its own, which a charged defect feels: its bands fall towards the boundary between the oxides from both sides, by about 1.2 eV through the SiO₂. The learned potential PET-MAD melted the oxide and cooled it over 19 ps to its bulk's density, with springs that kept the electrode whole, the silica fully bonded and the layers from mixing. r²SCAN took the lowest of 3 such stacks, tried 56 local disturbances on it (none of the last round lowered it by over 0.06 eV), and relaxed its atoms and period. It is one model, and a real interface has many structures. A barrier comes from a straight line through the oxide's inner potentials, extended towards the metal, though in a glass they can bend. ", "method": "Plane-wave PAW DFT, with waves that fade out about a cutoff of 510 eV and end at 561, a shifted 2×2×1 k-mesh and 0.2 eV of Gaussian smearing, extrapolated to none. The meta-GGA r²SCAN and the screened hybrid HSE06 each relaxed all the atoms, and the meta-GGA LAK is a single point on r²SCAN's structures. Each functional's last run had a search for lower electronic states, and a free spin unless a note says otherwise. A hybrid gives the oxide the widest gap of these, and is the least suited to the metal. The learned potential PET-MAD relaxed 26 starts at this site. r²SCAN relaxed 3 of the resulting forms, and then the lowest with its ions moved as for a higher and a lower charge. HSE06 began from r²SCAN's lowest, from any near rival of another charge, and with those moves if a level lay near the Fermi level. Before r²SCAN's lowest form was chosen, another learned potential relaxed 64 distortions of the best so far, and r²SCAN relaxed 2 of the new forms that it gave. The lattice is the clean stack's. Every formation energy includes r²SCAN's step to a 4×4×1 mesh, which is +0.01 eV. The oxide's band edges are its bulk's in the same functional, lined up by the potential at its inner atoms. A glass's lie in the tails of its bands. The cell is neutral, so any charge on the defect comes from the electrodes, whose Fermi level sets it. Every value is for this cell's 8.6 × 10¹³ defects per cm², with no correction to a lone defect. Inside the oxide that density favours smaller charges, lowers a positive defect's levels and raises a negative one's. No value has vibrations or temperature.", "known_errors": "Against 10 measured barriers for electrons, in stacks with stoichiometric interfaces, HSE06 was 1.34 eV off on average (42% of their size), mostly too low. That failed our check, as it did no better between like cases than predicting no change. Against 8 measured barriers for electrons, in stacks with oxidised interfaces, HSE06 was 0.80 eV off on average (25% of their size), mostly too low. That failed our check, as it did no better between like cases than predicting no change. A defect's shift of the barrier had the measured sign in 9 of 9 cases in HSE06, as a median over sites, though 7 of those medians were under 0.1 eV. No formation energy or size of a shift was checked. Where this model's barriers differ from a real gate's, a defect inside the oxide can take another charge there, and its energy differs by about its charge times that. In r²SCAN, doubling the cell's area (at one k-point) lowered the formation energies of charged defects inside the oxide by 0.07 to 0.21 eV in HfO₂ (four cases, averaging 3.5% of their mean size) and by 0.4 to 0.5 eV in SiO₂ (three, 23%). It moved two in amorphous Al₂O₃ by −0.1 and +0.7 eV, the second of which had rebuilt the small cell's glass, and two at an interface by up to 0.06 eV. A harder search, from other random starts, agreed within 0.02 eV in 22 of 23 sampled cases, and lowered one O vacancy in a glass by 1.4 eV (23%). Both used only PET-MAD. Further starts from another learned potential lowered 5 of 50 cases by over 0.1 eV, by a median of 0.4 eV (19%) and up to 4.8, and the method says whether this case had those. No search annealed, so a lower form can still be missed, above all in a glass.", "notes": ["In HSE06 and r²SCAN the bonding also changed over 5 Å from the defect (N111–Hf199, Hf133–O141 and O192–Hf204), which is particular to this model, and the bands' shifts include that dipole."], "conventions": "A formation energy exchanges atoms with N₂ molecules and O₂ molecules. Edges and peaks count from the Fermi level, and the near atoms' places from the defect, with z rising through the oxide from interface 1 to 2. The barrier runs from the Fermi level to the oxide's conduction edge, and HSE06's is for its own relaxed stack. The bands' shift fades towards a far electrode because the two are shorted. A peak is one in the density of Kohn–Sham states on the oxide's atoms near the defect, between −5 and +2.8 eV, and isn't a charge transition level. An orbital of both spins that lay wholly on those atoms would count as two states. The defect's charge state counts from the clean site, and is inferred from the count of electrons, the spin and the electrode's gain of Bader electrons, where those agree. Other charge states are given if they were found within 0.7 eV in r²SCAN, or 0.35 in HSE06. The electrode's gain is a tenth to four fifths of the charge, since the oxide's polarisation offsets part of it, and its outer layer can take part.", "the_site_in_the_clean_stack_in_r²SCAN": [{"atom": "O151", "bonds_angstrom": ["Hf 2.02", "Hf 2.08", "Hf 2.08"], "bader_charge": -1.35}], "formation_energy_eV": {"HSE06": 2.75, "LAK": 2.73, "r²SCAN": 2.76}, "inferred_charge_state": {"HSE06": "−1", "LAK": "−1", "r²SCAN": "−1"}, "other_charge_states_found_eV_higher": {"LAK": {"−2": 0.36}, "r²SCAN": {"−2": 0.42}}, "agreement_of_the_functionals": {"formation_energy": "the same sign in all, with a spread of 0.03 eV, or 1% of its mean size"}, "relaxed_structure": {"HSE06": {"bonds_angstrom": {"N312": {"Hf136": 1.97, "Hf196": 2.05, "Hf143": 2.12}}, "new_bonds_between_host_atoms_angstrom": {"Hf136–O194": 2.12, "Hf136–O197": 2.74, "Hf137–O178": 2.42, "O154–Hf218": 2.65, "O179–Hf199": 2.23, "Hf200–O202": 2.63}, "broken_bonds_angstrom": {"N111–Hf199": 3.24, "Hf133–O141": 3.04, "Hf136–O142": 3.6, "Hf136–O179": 3.22, "Hf149–O198": 2.89, "O183–Hf200": 3.02, "O192–Hf204": 2.97, "O203–Hf227": 3.25}, "largest_move_of_a_host_atom_angstrom": {"within 5 Å": 0.68, "beyond": 0.61}, "near_atoms_angstrom": {"N312": [0.0, 0.0, 0.0], "Hf136": [-1.78, 0.03, 0.83], "Hf196": [0.61, -1.14, -1.58], "Hf143": [1.71, 1.14, 0.5], "O145": [0.68, 2.53, -0.78], "O210": [2.64, -0.15], "O153": [1.55, 0.16, 2.45], "O186": [0.75, 0.47, -2.82], "O142": [-1.15, -1.57, -2.32], "O202": [-1.92, -2.24, 0.71], "O288": [0.63, -2.92, -0.51], "O154": [-2.05, 1.95, 1.11], "O194": [-1.27, -0.14, 2.88], "O247": [0.76, 2.47, 1.82], "Hf137": [-0.44, 2.16, -2.46], "O179": [-2.25, -2.12], "O191": [2.87, 1.3, -1.34]}}, "r²SCAN": {"bonds_angstrom": {"N312": {"Hf136": 1.97, "Hf196": 2.05, "Hf143": 2.12}}, "new_bonds_between_host_atoms_angstrom": {"Hf136–O197": 2.71, "Hf137–O178": 2.43, "O154–Hf218": 2.64, "O179–Hf199": 2.24, "Hf200–O202": 2.53}, "broken_bonds_angstrom": {"N111–Hf199": 3.25, "Hf133–O141": 3.02, "Hf136–O142": 3.65, "Hf136–O179": 3.16, "Hf149–O198": 2.85, "O183–Hf200": 3.07, "O192–Hf204": 2.97, "O203–Hf227": 3.27}, "largest_move_of_a_host_atom_angstrom": {"within 5 Å": 0.7, "beyond": 0.61}}}, "other_minima_without_the_electronic_search": {"HSE06": [{"eV_higher": 0.21, "bonded_to": "three Hf"}, {"eV_higher": 0.42, "bonded_to": "three Hf", "spin_in_the_oxide_muB": 0.9}], "r²SCAN": [{"eV_higher": 0.17, "bonded_to": "three Hf"}, {"eV_higher": 0.42, "bonded_to": "three Hf", "spin_in_the_oxide_muB": 0.9}, {"eV_higher": 0.95, "bonded_to": "four Hf"}]}, "electrons": {"HSE06": {"oxide_edges_nearest_the_defect_in_the_clean_stack_eV": {"valence": -4.32}, "those_edges_as_the_layer_of_defects_shifts_them_eV": {"valence": -4.39, "conduction": 1.17}, "peaks_that_it_adds_in_that_gap": [{"eV": -3.65, "state": "filled", "states_on_the_near_atoms": 1.8, "mostly_on": ["N312"]}], "bader_electrons_gained_by_the_electrode": -0.52, "bader_charges": {"N312": -1.74, "Hf136": 2.61, "Hf196": 2.69, "Hf143": 2.72}, "their_changes_from_the_clean_stack": {"Hf136": -0.12, "Hf196": -0.08, "Hf143": -0.04}, "spin_on_the_near_atoms_muB": 0.0, "shift_of_the_oxide's_bands_eV_by_distance_from_that_interface": {"5 Å": 0.09, "9 Å": -0.17, "12 Å": -0.24, "15 Å": -0.19, "19 Å": -0.09}}, "LAK": {"oxide_edges_nearest_the_defect_in_the_clean_stack_eV": {"valence": -3.67}, "those_edges_as_the_layer_of_defects_shifts_them_eV": {"valence": -3.68, "conduction": 0.9}, "peaks_that_it_adds_in_that_gap": [{"eV": -3.1, "state": "filled", "states_on_the_near_atoms": 1.9, "mostly_on": ["N312"]}], "bader_electrons_gained_by_the_electrode": -0.52, "bader_charges": {"N312": -1.76, "Hf136": 2.62, "Hf196": 2.7, "Hf143": 2.73}, "their_changes_from_the_clean_stack": {"Hf136": -0.12, "Hf196": -0.07, "Hf143": -0.03}, "spin_on_the_near_atoms_muB": 0.0, "shift_of_the_oxide's_bands_eV_by_distance_from_that_interface": {"5 Å": 0.11, "9 Å": -0.11, "12 Å": -0.16, "15 Å": -0.13, "19 Å": -0.06}}, "r²SCAN": {"oxide_edges_nearest_the_defect_in_the_clean_stack_eV": {"valence": -3.53}, "those_edges_as_the_layer_of_defects_shifts_them_eV": {"valence": -3.54, "conduction": 0.9}, "peaks_that_it_adds_in_that_gap": [{"eV": -2.99, "state": "filled", "states_on_the_near_atoms": 1.9, "mostly_on": ["N312"]}], "bader_electrons_gained_by_the_electrode": -0.51, "bader_charges": {"N312": -1.71, "Hf136": 2.57, "Hf196": 2.64, "Hf143": 2.68}, "their_changes_from_the_clean_stack": {"Hf136": -0.13, "Hf196": -0.07, "Hf143": -0.04}, "spin_on_the_near_atoms_muB": 0.0, "shift_of_the_oxide's_bands_eV_by_distance_from_that_interface": {"5 Å": 0.1, "9 Å": -0.1, "12 Å": -0.16, "15 Å": -0.13, "19 Å": -0.05}}}, "run_times": ["search of the defect's forms with the learned potential PET-MAD (311 atoms): 682 s on 16 vCPUs (AMD EPYC).", "relaxation with r²SCAN, 2 runs (311 atoms): 142 to 503 s each on 16 vCPUs (AMD EPYC).", "single point with r²SCAN, 6 runs (311 atoms): 472 to 2,311 s each on 32 vCPUs (AMD EPYC, AMD EPYC 9755).", "relaxation with r²SCAN, 7 runs (311 atoms): 1,025 to 3,173 s each on 32 vCPUs (AMD EPYC 9755, Intel Xeon).", "relaxations with a learned potential, and not DFT (311 atoms): 13 s on one shared H100.", "single point with HSE06, 3 runs (311 atoms): 299 to 339 s each on one H100.", "relaxation with HSE06, 2 runs (311 atoms): 56 to 65 s each on one H100.", "single point with HSE06 (311 atoms): 262 s on one H200.", "relaxation with HSE06, 3 runs (311 atoms): 2,238 to 5,609 s each on 60 vCPUs (AMD EPYC, Intel Xeon).", "relaxation with HSE06 (311 atoms): 2,312 s on 32 vCPUs (AMD EPYC 9755).", "single point with LAK, 4 runs (311 atoms): 738 to 2,010 s each on 32 vCPUs (AMD EPYC, AMD EPYC 9755, Intel Xeon)."]}